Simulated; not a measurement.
{"formula": "MoS2", "space_group": "P6_3/mmc", "property": "point defect", "of": {"defect": "Ta on Mo's site"}, "method": {"name": "DD-RSH-CAM supercell at one k-point, with the atoms relaxed from where r²SCAN+rVV10 left them after a search in PBEsol, and corrected for its size, with r²SCAN+rVV10's changes of energy in a larger supercell of 114 atoms", "program": "VASP 6.6.1, with our DFT code for the band gap and the permittivities, and pydefect 0.10.1 for the correction", "known_error": "Four deep acceptors' levels were 0.4 to 1.2 eV deeper than measured; those tests had no larger supercell and no relaxation in the hybrid."}, "notes": ["Charges from +1 to −1 were calculated, in a supercell of 54 atoms whose images lie 9.5 Å apart. There, at one mean-value k-point, away from Γ, VASP relaxed nine defect structures with PBEsol, and then, with r²SCAN+rVV10, the best at each charge that the defect held. A relaxation stops, often at its first step in the second functional, once it is predicted to gain under 4 meV more in the first or 8 meV in the second, and that gain is counted. One that runs out of steps may have up to 50 meV left. The size correction (after Kumagai and Oba) uses a static permittivity of 5.8 to 14.8 by axis.", "Where Ta has a partly filled d or f shell, its levels are less sure, since its starting structures and spins are r²SCAN's, and a hybrid too can misplace such a shell.", "Only the nearest neighbours are listed, so longer bonds may be left out."], "caution": "Some of these results are doubtful; see the notes after them.", "values": {"host_band_gap_eV": 1.47, "stable_charges": [0, -1], "transition_levels": [{"charges": "0/-1", "above_valence_band_eV": null, "below_conduction_band_eV": null}]}, "structure": {"cell": {"a": 3.173, "c": 12.435}, "sites": [["Mo", "2c", "1/3", "2/3", 0.25], ["S", "4f", "1/3", "2/3", 0.6249]], "relaxed_in": "r²SCAN+rVV10", "starting_structure": "a measured one from the Crystallography Open Database"}, "ground_state": {"method": "r²SCAN+rVV10", "program": "our DFT code", "energy_above_hull_meV_per_atom": 0, "magnetic_order": "none"}, "notes_on_the_results": {"notes": ["VASP then relaxed the perfect cell and three of the defect's structures in DD-RSH-CAM, on the same lattice but without dispersion forces. The perfect cell's atoms moved by up to 0.02 Å, which gained 0.23 eV, and the defect's structures were given the same moves beforehand. The valence-band top is the perfect cell's highest level, moved by r²SCAN's step from its k-point to the true top. The gap of 1.47 eV is DD-RSH-CAM's by our DFT code on r²SCAN's structure, less the 0.01 eV by which relaxing narrowed it at the cell's k-point. DD-RSH-CAM's share of exact exchange falls from 100% at short range to 8% at long range, which is the inverse of the crystal's electronic permittivity, and is half way between at 0.3 Å. Where a band edge is made of d levels whose shell isn't full, DD-RSH-CAM's gap can be far too wide: by 1 to 3 eV in the monoxides from MnO to NiO (Liu et al., 2020, J. Phys.: Condens. Matter 32, 015502). In our tests it is 0.7 eV too wide in TiO₂, whose shell is empty, and in LiCoO₂, whose cobalt has no moment, it is 6.5 eV where HSE06 gives 4.2.", "A carrier is widely spread in the hybrid. In so small a cell its exchange with itself and the size correction then make its level too deep, so that isn't settled. In our tests such acceptors came out 0.15 to 0.35 eV deeper than measured.", "With r²SCAN+rVV10, VASP also relaxed the states that are stable or nearly so in a larger supercell, of 114 atoms whose images lie 13.8 Å apart, and corrected them likewise. That changed their energies by −0.05 eV at 0 and −0.06 eV at −1. DD-RSH-CAM wasn't run in that cell, and its energies at those charges are given the same changes.", "As the Fermi level rises through the gap, the defect's charge goes from 0 to −1. (0/−1) isn't settled, and came out 0.21 eV above the valence-band top and 1.27 eV below the conduction-band bottom. No positive state was found to be stable in the gap (though the crossing (+1/0) lies only 0.14 eV inside the valence band).", "Counting from the valence-band top, the study from r²SCAN+rVV10's energies, in HSE06's gap of 1.5 eV, has (0/−1) shallow, about 0.086 eV from the valence-band top by a hydrogen-like model.", "At a charge of 0, with one unpaired electron and 72% of the atoms' spin on seven Mo, it has 6 S at 2.42 Å, where Mo had 6 S at 2.39 Å. At a charge of −1, it has 6 S at 2.42 Å, where Mo had 6 S at 2.39 Å.", "The defect's own relaxation in DD-RSH-CAM gained 0.00 eV at +1, 0.00 eV at 0 and 0.00 eV at −1. At a charge of 0 a carrier has a wide orbital, which in so small a cell gains up to 0.16 eV too much by exchange with itself, so it may be bound that much less.", "The following capture's numbers are only for information, and aren't settled, since its level isn't. At a charge of 0 the defect can capture an electron from the conduction-band bottom, which frees 1.27 eV. The atoms then move, by 0.6 amu^½ Å in mass-weighted distance, and give 0.01 eV to phonons, so the emission peaks at 1.26 eV. They relax too little within the cell for the phonons' energy to be told from noise, but by a classical estimate the band is 0.05 eV wide at half its height at 300 K. The two states' parabolas cross 39.5 eV up, which is the classical barrier to capture without light. Any error in DD-RSH-CAM's gap passes into these energies.", "The remaining notes are on the crystal's structure and ground state.", "At its size, the gap in r²SCAN+rVV10 is typically 20 to 40% too narrow, by our tests, and can be under half the real one."]}, "run_times": {"this_property": ["Our DFT code, r²SCAN DFPT permittivity and Born charges with their ground state (6 atoms, 243 k-points, 243-point k-mesh for the density and further k-points of its own for the field's response): 32 s on 4 vCPUs (Intel Xeon).", "Our DFT code, RPA@r²SCAN dielectric matrix at one q-point with its ground state (6 atoms, 9 k-points, 973 empty bands, 150 eV screening cutoff): 5 s on 16 vCPUs (AMD EPYC).", "Our DFT code, DD-RSH-CAM single point (6 atoms, 243 k-points): 16 s on 16 vCPUs (AMD EPYC).", "Our DFT code, DD-RSH-CAM's screened stand-in single point with band energies (6 atoms, 243 k-points, bands at 4 k-points): 43 s on 16 vCPUs (AMD EPYC).", "Our DFT code, r²SCAN single point, 2 runs (6 atoms): 4 s (98 k-points) and 9 s (432 k-points) on 4 vCPUs (Intel Xeon).", "Our DFT code, r²SCAN single point with band energies, 4 runs (6 atoms): from 7 s (98 k-points, bands at 8 k-points) to 11 s (98 k-points, bands at 79 k-points) on 4 vCPUs (Intel Xeon), summing to 34 s.", "Our DFT code, HSE06 single point with band energies (6 atoms, 243 k-points, bands at 4 k-points): 47 s on 16 vCPUs (Intel Xeon).", "Our DFT code, r²SCAN DFPT Γ-point phonons, permittivity and Born charges with their ground state (6 atoms, 243 k-points, 243-point k-mesh for the density and further k-points of its own for the field's response): 12 s on 16 vCPUs (Intel Xeon).", "pydefect, finite-size charge corrections, 14 runs: 2 to 3 s each on 4 vCPUs, summing to 31 s.", "Its runs, timed or not, include those on the perfect crystal, and the semilocal search for the defect's structures."]}}